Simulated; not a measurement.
{"film": "amorphous In–Ga–Zn oxide (In:Ga:Zn = 4:1:1)", "defect": "an oxygen vacancy", "method": "Plane-wave PAW DFT in VASP 6.6.1, with the potentials In_d, Ga_d_GW, Zn, O and H, at 450 eV, in a periodic amorphous cell of about 72 metal atoms, made self-consistent at the one k-point (¼, ¼, ¼). Each run begins with a rough one in PBEsol, which in a charged cell gives a BRMIX warning, as it starts from neutral atoms. Every run is a single point at a structure that r²SCAN relaxed in our DFT code, in a cell that a learned potential had quenched. A defect's structure is a minimum from a search about one site. It needn't be the lowest there, nor its charge the stable one. The cell has one defect for about 100 O, and a uniform background cancels any charge. Its O are matched to the perfect film's by the least movement, which also names any vacant site, and a distance from the defect is from the nearest of that site and its H. r²SCAN and LAK are meta-GGAs, and HSE06 is a screened hybrid. A hyperfine coupling, as ESR or ENDOR sees it, is between the cell's one unpaired electron and a nucleus, with the atoms at rest, scalar relativity and no spin–orbit coupling. It has an isotropic (Fermi contact) part and a dipolar one, and its principal values include both. The core's polarisation is included for O, and left out for the metals. The nuclear g-factors are 5.586 for ¹H, −0.758 for ¹⁷O, 1.231 for ¹¹⁵In, 1.344 for ⁶⁹Ga and 0.350 for ⁶⁷Zn, from PySCF's table. An atom's spin is that within its own sphere, so the atoms' spins add up to less than one, and H's small sphere holds only about 37% of a neutral H atom's. The spread is the share of the atoms over which the spin lies, by the participation ratio of their spins' sizes. The pattern's standard deviation is that in field of all the ESR lines together, resolved splittings included, from the couplings of all the cell's In, Ga and H, taken as those isotopes, over all directions, at a g of 2 and in a much greater field. It isn't one line's width, and where one nucleus gives most of it, ESR may see separate lines. In, Ga and Zn count as bonded to O within 2.65, 2.35 and 2.5 Å, and to H within 2.45, 2.2 and 2.25, and H to O within 1.3. Sites with no such form, which can be most of them, give no value. Two sites that lead to one form count once, and a quantity is over those that have it in all its methods.", "film's_making": "The film is modelled by 7 cubic, periodic and stoichiometric cells of 174 atoms, with no surface and no hydrogen of their own. A learned potential cooled each from a melt, at 10 K/ps from 1,900 to 700 K, at no pressure. 1 more of this film's cells was dropped for beginning to crystallise. r²SCAN relaxed the cells to zero pressure, though a cube keeps a shear stress of about 1 GPa, and aged them: it put a vacancy (neutral, and +2) or a proton at each O, or a hydride beside each metal atom, relaxed, undid that and relaxed again, and kept any form that was over 0.04 eV lower with no O–O or metal–metal bond. A wider search can still find lower ones. A sputtered or ALD film isn't made so, and its structure may differ.", "known_errors": "Such a form is almost never the stable one, and many sites have none. Of about 2,100, 99% lay over the mean of the two neighbouring charges in HSE06, and a neutral H atom by 1.7 to 3.2 eV. In eight small radicals in r²SCAN, each element's largest principal values were on average within 3% of those of PySCF with all electrons. In another, whose spin lies in a p orbital of O, r²SCAN's isotropic part there was 50% too large, and HSE06's 4%. At a Zn with spin in its d shell, the core's term that is left out can exceed the isotropic coupling. In six defects' cells in r²SCAN, four k-points moved the largest isotropic coupling by at most 3%, though in three the gap closed, so a larger cell, which wasn't tried, might not hold the electron so. LAK's and HSE06's values are at r²SCAN's structure, and would differ at their own. No second code has repeated a film.", "lab_check": "Against the largest principal values at ten nuclei, of interstitial Zn in ZnSe, H in CaF₂, muonium in MgO and the radicals ZnH, GaO and InO, HSE06's median miss was 5%, with eight within 30%, which passes our bars of 15% and three quarters. r²SCAN's was 5%, and LAK's 6%. But the only Ga and In among them, in GaO and InO, were 46 and 68% too small in HSE06, 30 and 44% in r²SCAN, and 10 and 12% in LAK. We found no measured coupling of a vacancy, or in a film.", "summary_of": "Hyperfine couplings", "density_g/cm³": 6.37, "cells": 6, "the standard deviation of the whole ESR pattern at charge +1, in mT": {"values": 12, "how_many_of_those_are_of_a_form_that": {"is shallow in r²SCAN, and may ionise in a larger cell": 9, "lies over another that a wider search found at its site": 1, "relaxes to another structure in HSE06": 1}, "mean": {"r²SCAN": 232.6, "LAK": 236.6, "HSE06": 250.2}, "standard_deviation": {"r²SCAN": 160.2, "LAK": 168.7, "HSE06": 168.1}, "least": {"r²SCAN": 46.1, "LAK": 48.8, "HSE06": 48.9}, "most": {"r²SCAN": 637.1, "LAK": 662.3, "HSE06": 662.0}}, "¹¹⁵In's isotropic coupling at the metal with the most spin at charge +1, in MHz": {"values": 9, "how_many_of_those_are_of_a_form_that": {"is shallow in r²SCAN, and may ionise in a larger cell": 7}, "mean": {"r²SCAN": 2587, "LAK": 2669, "HSE06": 2803}, "standard_deviation": {"r²SCAN": 1535, "LAK": 1619, "HSE06": 1563}, "least": {"r²SCAN": 1280, "LAK": 1304, "HSE06": 1439}, "most": {"r²SCAN": 6206, "LAK": 6452, "HSE06": 6449}, "mean_by_the_atom's_neighbours,_or_for_a_hydroxyl's_H_by_its_O's": {"4 O (4 values)": {"r²SCAN": 2580, "LAK": 2692, "HSE06": 2820}, "5 O (4 values)": {"r²SCAN": 1689, "LAK": 1699, "HSE06": 1874}}}}